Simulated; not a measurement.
{"material": "Fm-3m TiN(100) on Cmcm HfGe₂(010)", "family": "joints between two conductors", "design": {"substrate": "HfGe2", "film": "TiN", "fit": 1}, "method": "One abrupt interface between two stoichiometric slabs in vacuum, at 0 K, with the film strained to the substrate. Indices are on the axes of each space group's standard setting. Each crystal was relaxed beforehand in r²SCAN+rVV10 in VASP. The learned potential PET-MAD ranked its faces and endings, and with D3 chose the arrangement, and but for magnetic metals and some other magnets set the film's thinning and inner displacements and each slab's far face, which DFT holds as they are. r²SCAN+rVV10 in our DFT code (PAW, 480 eV, dipole correction) relaxed up to 6 Å on each side of the interface, and the same atoms of each slab alone, for up to three pairs of endings. The values are those of the pair with the highest work of separation less the cost of its two cuts, which is the potential's less what the bare slabs gain in DFT.", "check_against_measurements": {"summary": "The works were compared with published values for 30 pairs. The 6 pairs of solid elements, whose values rest on estimated surface energies, were 0.27 J/m² off (root mean square), but the 24 of a metal on a carbide, nitride or boride, mostly measured as liquid drops and then raised by 28% (the median by which the solid metals' calculated surface energies exceed their liquids' measured surface tensions), were 1.3 J/m² too high on average, and their differences hardly beat predicting none (1.15 against 1.26 J/m²). The work functions of 41 faces, nearly all of elements, were 0.31 eV off, and 0.11 eV too low on average. Works between other compounds, and the distance, are unchecked. About a fifth of the library was added after this comparison: most of its magnets, ordered alloys and semimetals, every crystal of over 24 atoms, and those with Pr, Nd or a noble gas.", "properties": {"work of separation": {"bar": "missed, with an error in a change of 1.18 J/m², against a bar of 0.45 and 1.44 for predicting no change", "least_change_taken_as_resolved": "1.45 J/m²"}, "contact potential": {"bar": "missed, with an error in a change of 0.41 eV, against a bar of 0.30 and 0.82 for predicting no change", "least_change_taken_as_resolved": "0.45 eV"}}}, "warnings": ["Nothing tests how far the two crystals would react in time, or whether this interface could be grown. Other faces, endings or oxygen contents can give very different values."], "substrate": {"formula": "HfGe2", "space_group": "Cmcm", "lattice_lengths_A": [3.78, 14.938, 3.733], "face": "(010)", "cells_in_the_ending": 1, "outer_planes_before_relaxing": "Hf, Ge at 0.7 Å, Ge at 2.5 Å", "on_the_relaxed_bare_face": "each element's outermost atom lies at a depth of 0.0 Å for Ge and 0.2 Å for Hf", "bare_work_function_eV": 3.85}, "film": {"formula": "TiN", "space_group": "Fm-3m", "lattice_lengths_A": [4.233, 4.233, 4.233], "face": "(100)", "cells_in_the_ending": 1, "outer_planes_before_relaxing": "TiN, TiN at 2.1 Å", "on_the_relaxed_bare_face": "each element's outermost atom lies at a depth of 0.0 Å for N and 0.2 Å for Ti", "note": "The lattice lengths are the unstrained crystal's, and the bare levels the strained film's.", "bare_work_function_eV": 2.79}, "fit": "8 cells of TiN(100) on 5 of HfGe₂(010), with [010] along [10-2], in 70.5 Å² and 156 atoms; the film is strained by −0.2% and −1.4% in the plane and +0.5% along its normal", "values": {"work_of_separation_J_per_m2": 1.67, "shortest_distance_across_A": 2.13, "contact_potential_eV": -1.06}, "standard_errors": {}, "definitions": {"work_of_separation_J_per_m2": "The energy to part the interface into two relaxed slabs, with the film still strained.", "shortest_distance_across_A": "The shortest distance between an atom of the substrate and one of the film.", "contact_potential_eV": "The film's work function less the substrate's, on the bare faces that join."}, "search": ["the learned potential PET-MAD, with D3's dispersion, relaxed 32 placings of 2 pairs of endings, and has a work of separation of 1.43 J/m² for this one", "HfGe₂ ends, before relaxing and in one cell of its face, in Hf, Ge at 0.7 Å, Ge at 2.5 Å", "TiN ends, before relaxing and in one cell of its face, in TiN, TiN at 2.1 Å"], "other_endings": ["in the same DFT with HfGe₂ ending in Ge₂, Hf at 2.2 Å, Ge at 2.9 Å, which ranks 0.13 J/m² behind: contact potential −2.50 eV and work of separation 1.54 J/m², with a bare work function of 5.29 eV for HfGe₂ and Ti–Ge nearest across (its joined cell's furthest atom, of Ti, moved 0.61 Å)"], "bonding": "shortest distance across 2.13 Å (N–Ge, the film's atom first); contacts within 1.17 times their covalent radii and 0.7 Å of both atoms' shortest: N–Ge 1.4 per nm² at 2.13 Å, N–Hf 7.1 per nm² at 2.24–2.53 Å, Ti–Hf 11.3 per nm² at 2.82–3.19 Å, Ti–Ge 5.7 per nm² at 2.94–2.97 Å", "structure": {"cell_A": [[-7.466, 3.78, 0.0], [-3.733, -7.559, 0.0], [0.0, 0.0, 40.32]], "symbols": "Ge Ge Hf Ge Ge Hf Ge Ge Hf Ge Ge Hf Ge Ge Hf Ge Ge Hf Ge Ge Hf Ge Ge Hf Ge Ge Hf Ge Ge Hf Ge Ge Hf Ge Ge Hf Ge Ge Hf Ge Ge Hf Ge Ge Hf Ge Ge Hf Ge Ge Hf Ge Ge Hf Ge Ge Hf Ge Ge Hf Ti N Ti N Ti N Ti N Ti N Ti N Ti N Ti N Ti N Ti N Ti N Ti N Ti N Ti N Ti N Ti N Ti N Ti N Ti N Ti N Ti N Ti N Ti N Ti N Ti N Ti N Ti N Ti N Ti N Ti N Ti N Ti N Ti N Ti N Ti N Ti N Ti N Ti N Ti N Ti N Ti N Ti N Ti N Ti N Ti N Ti N Ti N Ti N", "substrate_atoms": 60, "positions_from_the_learned_potential_A": [[-6.53, -1.88, 7.37], [-4.66, 0.01, 7.39], [-4.67, -1.89, 9.68], [-6.53, -0.0, 10.04], [-4.67, -3.78, 11.93], [-6.53, -1.89, 12.63], [-6.53, -0.0, 14.78], [-4.67, -1.89, 14.79], [-4.64, 0.07, 16.94], [-6.48, -1.88, 17.66], [-4.45, -1.81, 19.45], [-6.21, -3.63, 19.85], [-6.53, 1.9, 7.37], [-8.4, -3.77, 7.39], [-4.67, 1.89, 9.68], [-10.27, -3.78, 10.04], [-4.67, 0.0, 11.93], [-6.53, 1.89, 12.63], [-10.27, -3.78, 14.78], [-4.67, 1.89, 14.79], [-8.4, -3.78, 16.93], [-6.59, 1.87, 17.65], [-4.75, 2.14, 19.47], [-6.53, 0.0, 19.88], [-2.8, -1.88, 7.37], [-0.93, 0.01, 7.39], [-8.4, 1.89, 9.68], [-2.8, -0.0, 10.04], [-8.4, 0.0, 11.93], [-2.8, -1.89, 12.63], [-2.8, -0.0, 14.78], [-8.4, 1.89, 14.79], [-0.95, -0.0, 16.9], [-2.8, -1.89, 17.53], [-1.15, -1.96, 19.44], [-2.62, -4.06, 19.88], [-6.53, -5.66, 7.37], [-4.66, -3.77, 7.39], [-4.67, -5.67, 9.68], [-6.53, -3.78, 10.04], [-0.93, 0.0, 11.93], [-6.53, -5.67, 12.63], [-6.53, -3.78, 14.78], [-4.67, -5.67, 14.79], [-4.65, -3.78, 16.9], [-6.43, -5.6, 17.78], [-4.66, -5.66, 20.45], [-2.98, 0.3, 19.9], [-2.8, -5.66, 7.37], [-8.4, 0.01, 7.39], [-8.4, -1.89, 9.68], [-2.8, -3.78, 10.04], [-8.4, -3.78, 11.93], [-10.27, -1.89, 12.63], [-2.8, -3.78, 14.78], [-8.4, -1.89, 14.79], [-8.42, -0.08, 16.94], [-2.91, -5.74, 17.78], [-8.31, -2.13, 19.47], [-10.59, -3.93, 19.85], [-3.72, 0.95, 32.76], [-4.65, -0.93, 32.95], [-4.66, -0.94, 30.75], [-3.72, 0.96, 30.77], [-3.72, 0.96, 28.66], [-4.65, -0.93, 28.63], [-4.66, -0.94, 26.5], [-3.73, 0.95, 26.53], [-3.74, 0.92, 24.38], [-4.67, -0.95, 24.37], [-4.63, -0.99, 22.27], [-3.66, 0.86, 22.19], [-7.45, 2.84, 32.76], [-8.38, 0.96, 32.95], [-8.39, 0.95, 30.75], [-7.45, 2.84, 30.77], [-7.46, 2.85, 28.66], [-8.39, 0.96, 28.63], [-8.38, 0.95, 26.5], [-7.45, 2.84, 26.53], [-7.42, 2.83, 24.39], [-8.37, 0.96, 24.37], [-8.43, 1.01, 22.27], [-7.37, 2.91, 22.18], [-4.65, -5.66, 32.76], [-1.85, 0.01, 32.95], [-1.86, 0.01, 30.75], [-4.65, -5.66, 30.77], [-4.66, -5.66, 28.66], [-1.85, 0.01, 28.63], [-1.86, -0.0, 26.54], [-4.66, -5.66, 26.58], [-4.66, -5.66, 24.53], [-1.84, 0.0, 24.46], [-1.74, -0.02, 22.44], [-4.66, -5.66, 22.51], [-5.59, -2.83, 32.76], [-6.52, -4.71, 32.95], [-6.52, -4.71, 30.75], [-5.59, -2.82, 30.77], [-5.59, -2.82, 28.66], [-6.52, -4.71, 28.63], [-6.53, -4.71, 26.54], [-5.59, -2.82, 26.53], [-5.63, -2.81, 24.39], [-6.53, -4.73, 24.46], [-6.57, -4.83, 22.43], [-5.67, -2.89, 22.19], [-8.39, -3.77, 32.76], [-5.59, 1.9, 32.95], [-5.59, 1.9, 30.75], [-8.39, -3.77, 30.77], [-8.39, -3.77, 28.66], [-5.59, 1.9, 28.63], [-5.59, 1.9, 26.5], [-8.39, -3.77, 26.55], [-8.39, -3.77, 24.43], [-5.58, 1.88, 24.36], [-5.55, 1.94, 22.25], [-8.39, -3.77, 22.37], [-9.32, -0.94, 32.76], [-10.25, -2.82, 32.95], [-10.26, -2.82, 30.75], [-9.32, -0.93, 30.77], [-9.32, -0.93, 28.66], [-10.25, -2.82, 28.63], [-10.24, -2.83, 26.54], [-9.32, -0.93, 26.53], [-9.31, -0.9, 24.39], [-10.25, -2.81, 24.45], [-10.21, -2.71, 22.43], [-9.39, -0.84, 22.19], [-2.79, -1.88, 32.76], [-3.72, -3.77, 32.95], [-3.72, -3.77, 30.75], [-2.79, -1.88, 30.77], [-2.79, -1.88, 28.66], [-3.72, -3.77, 28.63], [-3.72, -3.76, 26.54], [-2.79, -1.88, 26.55], [-2.79, -1.88, 24.42], [-3.74, -3.76, 24.46], [-3.84, -3.74, 22.44], [-2.79, -1.88, 22.35], [-6.52, 0.01, 32.76], [-7.45, -1.88, 32.95], [-7.46, -1.88, 30.75], [-6.52, 0.01, 30.77], [-6.52, 0.01, 28.66], [-7.45, -1.88, 28.63], [-7.46, -1.88, 26.5], [-6.52, 0.01, 26.49], [-6.53, 0.01, 24.26], [-7.47, -1.87, 24.36], [-7.5, -1.92, 22.25], [-6.52, 0.01, 22.08]], "relaxed_positions_A": [[-6.53, -1.88, 7.37], [-4.66, 0.01, 7.39], [-4.67, -1.89, 9.68], [-6.53, -0.0, 10.04], [-4.67, -3.78, 11.93], [-6.53, -1.89, 12.63], [-6.53, 0.0, 14.78], [-4.67, -1.89, 14.79], [-4.64, 0.05, 16.94], [-6.5, -1.88, 17.63], [-4.48, -1.86, 19.46], [-6.28, -3.65, 19.9], [-6.53, 1.9, 7.37], [-8.4, -3.77, 7.39], [-4.67, 1.89, 9.68], [-10.27, -3.78, 10.04], [-4.67, 0.0, 11.93], [-6.53, 1.89, 12.63], [-10.27, -3.78, 14.78], [-4.67, 1.89, 14.79], [-8.4, -3.78, 16.92], [-6.56, 1.88, 17.63], [-4.72, 2.08, 19.46], [-6.53, 0.0, 19.89], [-2.8, -1.88, 7.37], [-0.93, 0.01, 7.39], [-8.4, 1.89, 9.68], [-2.8, -0.0, 10.04], [-8.4, 0.0, 11.93], [-2.8, -1.89, 12.63], [-2.8, 0.0, 14.78], [-8.4, 1.89, 14.79], [-0.95, -0.0, 16.9], [-2.8, -1.89, 17.52], [-1.11, -1.92, 19.45], [-2.64, -4.01, 19.93], [-6.53, -5.66, 7.37], [-4.66, -3.77, 7.39], [-4.67, -5.67, 9.68], [-6.53, -3.78, 10.04], [-0.93, 0.0, 11.93], [-6.53, -5.67, 12.63], [-6.53, -3.78, 14.78], [-4.67, -5.67, 14.79], [-4.65, -3.78, 16.9], [-6.44, -5.61, 17.78], [-4.66, -5.66, 20.42], [-2.96, 0.23, 19.94], [-2.8, -5.66, 7.37], [-8.4, 0.01, 7.39], [-8.4, -1.89, 9.68], [-2.8, -3.78, 10.04], [-8.4, -3.78, 11.93], [-10.27, -1.89, 12.63], [-2.8, -3.78, 14.78], [-8.4, -1.89, 14.79], [-8.42, -0.04, 16.94], [-2.89, -5.73, 17.78], [-8.34, -2.07, 19.46], [-10.52, -3.9, 19.9], [-3.72, 0.95, 32.81], [-4.65, -0.94, 33.0], [-4.66, -0.94, 30.8], [-3.72, 0.95, 30.82], [-3.72, 0.95, 28.72], [-4.66, -0.94, 28.69], [-4.66, -0.93, 26.56], [-3.73, 0.95, 26.59], [-3.73, 0.91, 24.45], [-4.67, -0.95, 24.4], [-4.64, -0.98, 22.29], [-3.66, 0.86, 22.23], [-7.46, 2.84, 32.81], [-8.39, 0.95, 33.0], [-8.39, 0.95, 30.8], [-7.46, 2.84, 30.82], [-7.46, 2.84, 28.72], [-8.39, 0.95, 28.69], [-8.38, 0.95, 26.56], [-7.45, 2.84, 26.59], [-7.42, 2.84, 24.46], [-8.37, 0.96, 24.39], [-8.41, 1.0, 22.29], [-7.38, 2.92, 22.24], [-4.66, -5.66, 32.81], [-1.86, 0.01, 33.0], [-1.86, 0.01, 30.8], [-4.66, -5.66, 30.82], [-4.66, -5.66, 28.72], [-1.86, 0.01, 28.69], [-1.85, -0.02, 26.58], [-4.66, -5.66, 26.63], [-4.66, -5.66, 24.56], [-1.85, 0.0, 24.49], [-1.74, -0.03, 22.46], [-4.66, -5.66, 22.55], [-5.59, -2.83, 32.81], [-6.52, -4.71, 33.0], [-6.52, -4.72, 30.8], [-5.59, -2.83, 30.82], [-5.59, -2.83, 28.72], [-6.52, -4.72, 28.69], [-6.54, -4.72, 26.58], [-5.6, -2.82, 26.59], [-5.63, -2.83, 24.46], [-6.54, -4.72, 24.49], [-6.57, -4.84, 22.45], [-5.67, -2.9, 22.24], [-8.39, -3.77, 32.81], [-5.59, 1.9, 33.0], [-5.59, 1.9, 30.8], [-8.39, -3.77, 30.82], [-8.39, -3.77, 28.72], [-5.59, 1.9, 28.69], [-5.6, 1.89, 26.56], [-8.39, -3.77, 26.61], [-8.39, -3.77, 24.48], [-5.58, 1.88, 24.39], [-5.56, 1.92, 22.27], [-8.39, -3.77, 22.36], [-9.32, -0.94, 32.81], [-10.25, -2.82, 33.0], [-10.26, -2.83, 30.8], [-9.32, -0.94, 30.82], [-9.32, -0.94, 28.72], [-10.26, -2.83, 28.69], [-10.24, -2.82, 26.58], [-9.32, -0.93, 26.59], [-9.32, -0.9, 24.45], [-10.24, -2.82, 24.49], [-10.21, -2.7, 22.45], [-9.39, -0.84, 22.23], [-2.79, -1.88, 32.81], [-3.72, -3.77, 33.0], [-3.73, -3.77, 30.8], [-2.79, -1.88, 30.82], [-2.79, -1.88, 28.72], [-3.72, -3.77, 28.69], [-3.73, -3.74, 26.58], [-2.79, -1.88, 26.61], [-2.79, -1.88, 24.48], [-3.73, -3.76, 24.49], [-3.85, -3.73, 22.46], [-2.79, -1.88, 22.36], [-6.52, 0.01, 32.81], [-7.45, -1.88, 33.0], [-7.46, -1.88, 30.8], [-6.52, 0.01, 30.82], [-6.52, 0.01, 28.72], [-7.46, -1.88, 28.69], [-7.44, -1.88, 26.55], [-6.52, 0.01, 26.54], [-6.52, 0.01, 24.33], [-7.47, -1.87, 24.39], [-7.49, -1.91, 22.28], [-6.53, 0.01, 22.13]], "largest_force_eV_per_A": 0.067}, "run_times": ["structure search with the learned potential PET-MAD and D3 (156 atoms): 272 s on 16 vCPUs (AMD EPYC).", "r²SCAN+rVV10 relaxation of a slab in our DFT code, 5 runs (60 to 156 atoms): 76 to 771 s each on 16 vCPUs (AMD EPYC, Intel Xeon).", "r²SCAN+rVV10 single point of a slab in our DFT code, 5 runs (60 to 156 atoms): 75 to 380 s each on 16 vCPUs (AMD EPYC)."]}